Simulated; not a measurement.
{"formula": "CuTaF6", "space_group": "I4/m", "property": "infrared spectrum", "method": {"name": "r²SCAN, from the harmonic vibrations at Γ and the Born charges", "program": "dft", "known_error": "In our tests of r²SCAN on 200 measured infrared and Raman lines of 41 crystals, half of the frequencies were within 1.6% and nine in ten within 7%, soft ones worst, but no intensity was compared with a measurement."}, "notes": ["By symmetry, the optical modes are 3Ag + 2Bg + 2Eg, seen in Raman spectra alone; 3Au + 4Eu, seen in infrared spectra alone; and Bu, seen in neither.", "Only a few kinds of bond are examined in naming a mode's motion, so it may also stretch others.", "An imaginary frequency means that in r²SCAN the crystal would distort along that vibration.", "The lines are at their harmonic, transverse frequencies, and a negative one is imaginary. Stability away from Γ wasn't calculated. Intensities are areas, averaged over directions and for a mole of the formula as it's written. A relative one has the largest as 100, and is null where symmetry forbids the line. Brackets give the direction of the field that is absorbed. Only the main shares of the kinetic energy are given.", "The values leave out spin–orbit coupling.", "The remaining notes are on the crystal's structure and ground state.", "r²SCAN puts Cu's and Ag's filled d levels too high, so such a compound's gap is typically 1 to 2 eV too narrow, and can close.", "With spin–orbit coupling a gap in r²SCAN is usually too narrow, so it needn't be nearer the real one than the gap without."], "structure": {"cell": {"a": 5.615, "c": 8.192}, "sites": [["Cu", "2a", 0, 0, 0], ["Ta", "2b", 0, 0, 0.5], ["F", "4e", 0, 0, 0.2666], ["F", "8h", 0.2072, 0.3252, 0]], "relaxed_in": "r²SCAN", "starting_structure": "a calculated one, made by putting other elements into a structure from the Materials Project or the Crystallography Open Database and relaxing it with the learned potential PET-OMat"}, "values": {"infrared_active_lines": 7, "strongest_line_cm-1": null, "as_calculated_for_the_unstable_structure": {"strongest_line_cm-1": 553, "its_intensity_km_per_mol": 1273, "total_intensity_km_per_mol": 2380, "highest_polar_longitudinal_frequency_cm-1": 634, "lines": [{"frequency_cm-1": -42, "symmetry": "Eg", "relative_intensity": null, "raman_active": true, "kinetic_energy": "F 100%", "motion": "turns TaF₆ groups"}, {"frequency_cm-1": 85, "symmetry": "Eu (⊥ c)", "relative_intensity": 4, "raman_active": false, "kinetic_energy": "F 51%, Cu 47%"}, {"frequency_cm-1": 97, "symmetry": "Au (∥ c)", "relative_intensity": 6, "raman_active": false, "kinetic_energy": "Cu 72%, F 27%"}, {"frequency_cm-1": 105, "symmetry": "Bu", "relative_intensity": null, "raman_active": false, "kinetic_energy": "F 100%", "motion": "bends TaF₆ groups"}, {"frequency_cm-1": 114, "symmetry": "Ag", "relative_intensity": null, "raman_active": true, "kinetic_energy": "F 100%", "motion": "turns TaF₆ groups"}, {"frequency_cm-1": 129, "symmetry": "Eu (⊥ c)", "relative_intensity": 9, "raman_active": false, "kinetic_energy": "F 72%, Cu 23%", "motion": "bends TaF₆ groups"}, {"frequency_cm-1": 204, "symmetry": "Au (∥ c)", "relative_intensity": 5, "raman_active": false, "kinetic_energy": "F 55%, Ta 34%", "motion": "bends TaF₆ groups"}, {"frequency_cm-1": 214, "symmetry": "Eu (⊥ c)", "relative_intensity": 13, "raman_active": false, "kinetic_energy": "F 59%, Ta 28%", "motion": "bends TaF₆ groups"}, {"frequency_cm-1": 260, "symmetry": "Eg", "relative_intensity": null, "raman_active": true, "kinetic_energy": "F 100%", "motion": "bends TaF₆ groups"}, {"frequency_cm-1": 267, "symmetry": "Bg", "relative_intensity": null, "raman_active": true, "kinetic_energy": "F 100%", "motion": "bends TaF₆ groups"}, {"frequency_cm-1": 543, "symmetry": "Ag", "relative_intensity": null, "raman_active": true, "kinetic_energy": "F 100%", "motion": "stretches Ta–F antisymmetrically"}, {"frequency_cm-1": 547, "symmetry": "Bg", "relative_intensity": null, "raman_active": true, "kinetic_energy": "F 100%", "motion": "stretches Ta–F antisymmetrically"}, {"frequency_cm-1": 553, "symmetry": "Eu (⊥ c)", "relative_intensity": 100, "raman_active": false, "kinetic_energy": "F 86%", "motion": "stretches Ta–F antisymmetrically"}, {"frequency_cm-1": 559, "symmetry": "Au (∥ c)", "relative_intensity": 51, "raman_active": false, "kinetic_energy": "F 86%", "motion": "stretches Ta–F antisymmetrically"}, {"frequency_cm-1": 659, "symmetry": "Ag", "relative_intensity": null, "raman_active": true, "kinetic_energy": "F 100%", "motion": "stretches Ta–F symmetrically"}]}}, "ground_state": {"method": "r²SCAN", "program": "dft", "energy_above_hull_meV_per_atom": 67, "magnetic_order": "none"}, "notes_on_the_results": {"notes": ["No line or strength counts as a value, since the structure is unstable.", "The Born charges, as means over directions and each element's atoms, are 1.06 for Cu, 5.78 for Ta and −1.14 for F. A line's dipole needn't follow from the mean Born charges, since their principal values run from −2.28 to −0.54 for F.", "The remaining notes are on the crystal's structure and ground state.", "The crystal's relaxation began in space group C2/m with 8 atoms in the primitive cell, and ended within 0.03 Å of the higher symmetry of space group I4/m."]}, "run_times": {"this_property": ["r²SCAN DFPT Γ-point phonons, permittivity and Born charges with their ground state (8 atoms, 192 k-points, further k-points of its own for the field's response): 56 s on 16 vCPUs (Intel Xeon)."]}}